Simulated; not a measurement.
{"formula": "Ti4SnC2Te", "space_group": "P-6m2", "property": "electric field gradients and quadrupole couplings", "method": {"name": "r²SCAN", "program": "dft", "known_error": "In our tests on 74 crystals, 83 quadrupole couplings of various elements lay typically 10% from the measured ones, and within 25% four times in five, though small ones can be far off."}, "notes": ["The gradients are for atoms at rest. Vzz is the tensor's principal value of largest size. A coupling is the size of eQVzz/h, for the isotope's tabulated quadrupole moment Q (Stone, IAEA, INDC(NDS)-0833, 2021). A site's number counts its element's sites in the structure's order.", "Spin–orbit coupling is left out, which can move the gradients at and beside Sn and Te. In our tests it moved some heavy elements' by next to nothing, and Bi's in Bi₂Se₃ by over half."], "caution": "Some of these results are doubtful; see the notes after them.", "structure": {"cell": {"a": 3.26, "c": 13.072}, "sites": [["Ti", "2g", 0, 0, 0.3407], ["Ti", "2h", "1/3", "2/3", 0.1764], ["Sn", "1a", 0, 0, 0], ["C", "2i", "2/3", "1/3", 0.258], ["Te", "1d", "1/3", "2/3", 0.5]], "relaxed_in": "r²SCAN", "starting_structure": "a calculated one from the Open Quantum Materials Database"}, "values": {"sites": {"Ti1": {"Vzz_1e21_V_per_m2": 2.03, "asymmetry": 0.0, "Vzz_axis": "along c", "isotope": "49Ti", "quadrupole_coupling_size_MHz": 12.1, "highest_NQR_line_MHz": 2.6}, "Ti2": {"Vzz_1e21_V_per_m2": 2.03, "asymmetry": 0.0, "Vzz_axis": "along c", "isotope": "49Ti", "quadrupole_coupling_size_MHz": 12.1, "highest_NQR_line_MHz": 2.6}, "Sn": {"Vzz_1e21_V_per_m2": -31.3, "asymmetry": 0.0}, "C": {"Vzz_1e21_V_per_m2": 0.18, "asymmetry": 0.0}, "Te": {"Vzz_1e21_V_per_m2": 1.57, "asymmetry": 0.0}}}, "ground_state": {"method": "r²SCAN", "program": "dft", "energy_above_hull_meV_per_atom": 82, "magnetic_order": "none"}, "notes_on_the_results": {"notes": ["At Sn, C and Te, a coarser mesh of k-points may change the gradient by up to a quarter, or by 0.04 × 10²¹ V/m² where it is small."]}, "run_times": {"this_property": ["r²SCAN single point with electric field gradients (8 atoms, 4,375 k-points): 12 s on 16 vCPUs (AMD EPYC).", "r²SCAN single point with electric field gradients (8 atoms, 1,815 k-points): 34 s on 4 vCPUs (Intel Xeon).", "Together these used 5.5 vCPU-minutes."]}}